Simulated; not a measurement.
{"formula": "CsLiUCl6", "space_group": "P312", "property": "effective masses", "method": {"name": "r²SCAN+U without spin–orbit coupling or phonons, as the bare bands' conductivity masses, averaged over each edge's carriers at 300 K", "program": "The DFT code and BoltzTraP2 26.3.1"}, "notes": ["A carrier's mass is the harmonic mean over directions.", "The distance to the next band is the least at one k-point, among the states within 0.1 eV of the edge.", "A density-of-states mass is that of one band with both spins which would hold as many carriers.", "The moments are held in their order, which a real crystal may have lost at 300 K. Another order, even of nearly the same energy, can halve or double a heavy mass.", "Values are capped at 50 mₑ. A heavier mass is only rough, and the interpolation's noise can make it far too light.", "These masses can depend strongly on the U, and with the same U two codes differed by a quarter in one of our tests. Real carriers in such a crystal may hop as small polarons, which are left out.", "In reality an actinide's 5f bands are much changed by spin–orbit coupling and by correlation, which are left out, so the figures for any edge that is made of them are only a rough guide.", "Coordinates of k are in the reciprocal axes of the conventional cell.", "The remaining notes are on the crystal's structure and ground state.", "The ground state's moments on uranium are the spins alone, without the orbital moments that spin–orbit coupling brings. The real moments on uranium, and their order, may be quite different, or they may vanish.", "In our tests on UO₂, CeO₂ and CeF₃, the gap in r²SCAN+U was about 1 to 3 eV too narrow (against the measured gaps in Chen and Kaltsoyannis, J. Phys. Chem. C 126, 11426, 2022; Lukens et al., Chemical Science, 2023; and Itoh et al., Journal of Luminescence, 2009).", "With spin–orbit coupling a gap in r²SCAN+U is usually too narrow, so it needn't be nearer the real one than the gap without.", "r²SCAN+U can choose the wrong magnetic order, or give one to a crystal that really has none."], "caution": "Some of these results are doubtful; see the notes after them.", "values": {"electron_mass_mₑ": 35, "electron_masses_by_direction_mₑ": {"in the ab plane": 27, "along c": "over 50"}, "electron_density_of_states_mass_mₑ": 15, "effective_density_of_conduction_states_at_300_K_per_cm3": 1.4e+21, "conduction_bottom_at": "M", "distance_to_the_next_conduction_band_of_its_spin_eV": 0.0, "distance_to_the_conduction_bottom_of_the_other_spin_eV": 0.93, "hole_mass_mₑ": "over 50", "hole_masses_by_direction_mₑ": {"in the ab plane": 36, "along c": "over 50"}, "hole_density_of_states_mass_mₑ": 14, "effective_density_of_valence_states_at_300_K_per_cm3": 1.3e+21, "valence_top_at": "near k = (0.33, 0.33, 0.08)", "distance_to_the_next_valence_band_of_its_spin_eV": 0.0, "distance_to_the_valence_top_of_the_other_spin_eV": 1.53}, "structure": {"cell": {"a": 6.77, "c": 7.887}, "sites": [["Cs", "1a", 0, 0, 0], ["Li", "1d", "1/3", "2/3", 0.5], ["U", "1f", "2/3", "1/3", 0.5], ["Cl", "6l", 0.3693, -0.0033, 0.3076]], "relaxed_in": "r²SCAN+U (U = 1 eV on uranium)", "starting_structure": "a calculated one from the Alexandria database"}, "ground_state": {"method": "r²SCAN+U", "program": "dft", "energy_above_hull_meV_per_atom": 18, "magnetic_order": "ferromagnetic", "kind_of_order_is_decided_in_this_method": false}, "notes_on_the_results": {"notes": ["The conduction band comes within 0.02 eV of its bottom at a point near k = (0.33, 0.33, 0.08) too.", "Electrons, whose edge lies at M: 26.9 mₑ in the ab plane and 86 along c, with a harmonic mean of 34.8. Their band comes within 0.02 eV of that edge at a point near k = (0.33, 0.33, 0.08), where the gap counts as direct. Their density-of-states mass, that of one band with both spins which would hold as many carriers as all their valleys do, is 14.9 mₑ. At the edge's own wavevector, the next band of its spin lies 0.06 eV higher. Among the states within 0.1 eV of the edge, that vertical distance falls to zero. The other spin's edge lies about 0.93 eV higher.", "Holes, whose edge lies at a point near k = (0.33, 0.33, 0.08): 35.8 mₑ in the ab plane and 270 along c, with a harmonic mean of 50. Their density-of-states mass, that of one band with both spins which would hold as many carriers as all their valleys do, is 13.6 mₑ. At the edge's own wavevector, the next band of its spin lies 0.10 eV lower. Among the states within 0.1 eV of the edge, that vertical distance falls to zero. The other spin's edge lies about 1.53 eV lower.", "The gap of these bands, 1.90 eV, is well under HSE06's, 3.30, so their edges may be other states than the real ones, or have other shapes.", "The remaining notes are on the crystal's structure and ground state.", "The magnetic order is undecided, since the lowest states are too close to rank with confidence."], "on_the_method": {"known_error": "We have no test on magnets or on bands as narrow as its electrons' and holes', whose masses depend strongly on the functional and the U, and whose real carriers often hop as small polarons."}}, "run_times": {"this_property": ["r²SCAN+U single point with band energies, 4 runs (9 atoms, 150 k-points, spin-polarised): from 13 s (bands at 33 k-points) to 41 s (bands at 320 k-points) on 16 vCPUs, summing to 2.2 min.", "r²SCAN+U single point with band energies (9 atoms, 150 k-points, bands at 1 k-point, spin-polarised): 85 s on 4 vCPUs (Intel Xeon).", "BoltzTraP2, band interpolation and Boltzmann transport (9 atoms, 4 bands, 33 irreducible k-points): 3 s on 4 vCPUs (Intel Xeon).", "Together these used 42 vCPU-minutes."]}}